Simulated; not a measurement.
{"formula": "Li4GeIrO6", "space_group": "C2", "property": "a calculation that gave no result", "of": {"calculation": "magnetocrystalline anisotropy", "settings": {"functional": "r2SCAN", "self-consistent": false}}, "method": {"name": "magnetocrystalline anisotropy, for the crystal as relaxed in r²SCAN", "program": "dft"}, "notes": ["The remaining notes are on the crystal's structure and ground state.", "The ground state's two gaps alone don't show whether spin–orbit coupling has inverted the bands.", "The magnetic orders were compared without spin–orbit coupling, which is strong on Ir, and can change which is lowest.", "r²SCAN can choose the wrong magnetic order, or give one to a crystal that really has none."], "caution": "The crystal's structure or ground state is in some doubt; see the notes after the results.", "structure": {"cell": {"a": 5.124, "b": 8.726, "c": 5.053, "beta": 110.35}, "sites": [["Li", "2a", 0, 0, 0], ["Li", "2a", 0, 0.3208, 0], ["Li", "2a", 0, 0.6697, 0], ["Li", "2b", 0, 0.168, 0.5], ["Ge", "2b", 0, 0.4962, 0.5], ["Ir", "2b", 0, 0.8342, 0.5], ["O", "4c", 0.2241, 0.657, 0.7272], ["O", "4c", 0.2348, 0.4892, 0.2756], ["O", "4c", 0.2397, 0.3451, 0.7297]], "relaxed_in": "r²SCAN", "starting_structure": "a calculated one from the Open Quantum Materials Database"}, "ground_state": {"method": "r²SCAN", "program": "dft", "energy_above_hull_meV_per_atom": 17, "magnetic_order": "antiferromagnetic"}, "notes_on_the_results": {"notes": ["The anisotropy is not settled, since second variation couldn't be solved, and self-consistent runs alone aren't made for an order of so low a symmetry. The finest k-mesh has 75 points, with a smearing of 0.05 eV.", "The remaining notes are on the crystal's structure and ground state.", "Without a U, the gap in r²SCAN of a compound with moments on an open d shell can be several times too narrow."]}, "run_times": {"this_calculation": ["r²SCAN single point with force-theorem magnetic anisotropy, stopped by an error (24 atoms, 75 k-points, spin-polarised): 64 s on 16 vCPUs (Intel Xeon).", "r²SCAN single point (24 atoms, 75 k-points, spin-polarised): 14 s on 16 vCPUs (Intel Xeon).", "pymatgen, Ewald sums of magnetic dipoles: 1 s on 4 vCPUs (AMD EPYC).", "Together these used 21 vCPU-minutes."]}}